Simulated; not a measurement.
{"formula": "Cu4InP10", "space_group": "R3m", "property": "optical response and colour of a metal", "method": {"name": "r²SCAN", "program": "dft", "known_error": "In our tests on 21 metals, its reflectance near 633 nm missed the measured one by 4 percentage points in the median, but by 19 to 28 in copper, TiN and AuAl₂, and in an earlier test by 38 in VN."}, "notes": ["The spectrum is that of independent particles, without local fields or spin–orbit coupling. The free electrons' damping isn't calculated, but taken as 0.1 eV. The transitions between bands are smeared by 0.1 eV, and their lifetimes, which would smooth peaks and dips, are left out.", "A reflectance is a flat surface's at normal incidence, and the colour is that of its mirror reflection in daylight. They and ε are means over polarisations. The film is free-standing and has that mean ε, and the sunlight is AM1.5G. The sphere is far smaller than the wavelength, and a value for a range is a mean over photon energy.", "r²SCAN puts the filled d bands of Cu too high, so any transitions from them begin too low, in a true metal by some tenths of an eV.", "The lowest plasmon is taken as the first energy at which ε₁ rises through zero with an ε₂ under 2, or under 5 if that zero is sharp. The strongest peak of energy loss can lie far higher. Over 8 eV ε₁ often grazes zero, so the plasmon can be many eV wide, and another zero could have counted. Its energy hasn't been tested against measurement."], "structure": {"cell": {"a": 7.285, "c": 17.74}, "sites": [["Cu", "3a", 0, 0, 0], ["Cu", "9b", 0.1711, 0.8289, 0.4598], ["In", "3a", 0, 0, 0.5719], ["P", "3a", 0, 0, 0.1272], ["P", "9b", 0.1629, 0.8371, 0.3336], ["P", "9b", 0.1705, 0.8295, 0.8354], ["P", "9b", 0.1698, 0.8302, 0.9587]], "relaxed_in": "r²SCAN", "starting_structure": "a calculated one, made by putting other elements into a structure from the Materials Project or the Crystallography Open Database and relaxing it with the learned potential PET-OMat"}, "values": {"unscreened_plasma_energy_of_free_electrons_eV": 2.22, "least_unscreened_plasma_energy_over_polarisations_eV": 2.0, "polarisation_of_plasmon_and_onset": "across c", "lowest_plasmon_eV": 17.71, "interband_onset_eV": null, "reflectance_percent": {"450 nm": 38, "550 nm": 36, "633 nm": 35, "650 nm": 34}, "permittivity_at_633_nm": {"ε1": 14, "ε2": 5.0}, "interband_ε2": {"0.5 eV": 13, "0.75 eV": 5.1, "1 eV": 2.5, "1.25 eV": 1.9, "1.5 eV": 2.6, "2 eV": 5.3, "3 eV": 10, "5 eV": 12}, "colour_CIELAB": {"L*": 66, "a*": 0, "b*": -3, "C*": 3}, "sunlight_absorbed_by_an_opaque_piece_percent": 66, "daylight_through_a_10_nm_film_percent": 44, "width_of_hyperbolic_range_eV": 0.0, "absorption_of_a_small_sphere_in_water_um2_per_um3": {"400 to 700 nm": 5.2, "700 to 1350 nm": 2.5}, "mean_interband_ε2_from_800_to_2500_nm": 4.0}, "ground_state": {"method": "r²SCAN", "program": "dft", "energy_above_hull_meV_per_atom": 31, "magnetic_order": "none"}, "notes_on_the_results": {"notes": ["The free electrons' plasma energy is 2.22 eV (2.3 across c and 2.0 along c). The plasmon is given for light polarised across c, where the crystal conducts best. That polarisation's ε₁ first rises through zero at 0.80 eV, but with an ε₂ of 5.7 that is too damped to count as a plasmon. The lowest zero that is sharp, or has little loss, is the plasmon at 17.71 eV.", "Up to 8 eV, the mean ε₂ of the transitions between bands has a local peak of 18 at 3.5 eV. For light polarised across c, the ε₂ of the transitions between bands is already over 1 at 0.3 eV, the lowest energy that is looked at, so no onset is given. A clear window, in which it stays under 1 just above the plasmon, is looked for only where the plasmon lies under 5 eV.", "At 633 nm, depending on the polarisation, it reflects 34% across c and 37% along c, a contrast of 3 points.", "Between 0.5 and 5 eV, a small sphere of it in water absorbs with its most prominent peak at 0.74 eV, where its cross-section for each volume is 10 μm² per μm³ and ε is −1.7 + 6.8i for the polarisation that absorbs most. By 5 eV that cross-section has risen further, to 44. The sphere's plasmon needs ε₁ near −3.5 and a small ε₂.", "From 0.72 eV to 0.79 eV, ε₁ is negative for one polarisation and positive for another. But to count as hyperbolic it has to be larger in size than ε₂ in both, and no such range is 0.05 eV wide. Within that stretch it comes nearest at 0.75 eV, where ε is −1.4 + 6.6i across c and 1.1 + 5.3i along c.", "The remaining notes are on the crystal's structure and ground state.", "The ground state's Fermi level lies about 0.4 eV below a gap of about 1.0 eV, with 1 hole between them for every 15 atoms."]}, "run_times": {"this_property": ["r²SCAN single point with independent-particle optics (15 atoms, 6×6×6 k-mesh, 150 bands, k·p interpolation between the k-points): 81 s on 4 vCPUs (AMD EPYC)."]}}